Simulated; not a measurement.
{"formula": "SrRh2Ga2", "space_group": "I4/mmm", "property": "Bader charges", "method": {"name": "r²SCAN, with Bader's analysis of the density", "program": "our DFT code", "known_error": "In our tests on over 100 crystals, our DFT code's and VASP's mean charges of an element differed by 0.01 e in the median, and by about 0.3 e at most, in perchlorates, where our DFT code's match a calculation with all the electrons."}, "notes": ["A Bader charge is not an oxidation state: in a salt it's usually smaller, and in an alloy it also counts how the atoms share the space.", "Our own script averages the atoms' charges, and gives any maximum of the density on a bond between two like atoms of a non-metal or metalloid to those atoms.", "Electrons between the atoms, as in an electride, count as an atom's unless the density has a maximum there."], "structure": {"cell": {"a": 4.361, "c": 10.119}, "sites": [["Sr", "2a", 0, 0, 0], ["Rh", "4d", 0, 0.5, 0.25], ["Ga", "4e", 0, 0, 0.3616]], "relaxed_in": "r²SCAN", "starting_structure": "a calculated one from the Alexandria database"}, "values": {"mean_charges_e": {"Sr": 1.42, "Rh": -0.8, "Ga": 0.09}, "mean_basin_volumes_Å3": {"Sr": 18.2, "Rh": 21.6, "Ga": 17.4}}, "ground_state": {"method": "r²SCAN", "program": "our DFT code", "energy_above_hull_meV_per_atom": 0, "magnetic_order": "none"}, "run_times": {"this_property": ["Our DFT code, r²SCAN single point with Bader charges (5 atoms, 972 k-points): 15 s on 4 vCPUs (AMD EPYC)."]}}